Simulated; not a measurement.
{"formula": "TaNb2W8", "space_group": "C2/m", "property": "relaxed structure and formation energy", "method": {"name": "r²SCAN", "program": "dft", "known_error": "On alloys and other crystals with few anions or none in our tests, it missed measured formation enthalpies by 0.05 eV per atom and volumes by 1.5% on average. Its competing phases and elements may have used any of our builds. Put on one zero, their energies agreed within 0.13 meV per atom in nine of ten, but about one magnetic run in fifty ended in another state."}, "notes": ["A learned potential took the relaxation's first steps, and DFT finished it. No distortion of lower symmetry was looked for, except any that an order of spins or orbitals brings, so the crystal may be unstable against one.", "The values with spin–orbit coupling rest on a further run, with no atom moved. All the others leave it out.", "The hull is built from a list of measured and predicted phases of these elements, in the same method. Most of those were relaxed by a learned potential and then loosely by DFT, which in a few left the potential's cell as it was.", "In our tests the cohesive energies of 22 transition metals missed by 0.4 eV per atom on average, and a compound carries its elements' errors in proportion.", "The states at the Fermi level are averaged over about 0.1 eV.", "A label such as W1 counts that element's sites, in the structure's order.", "The formation energy is relative to bcc Ta, bcc Nb and bcc W.", "Our list of phases has no other structure of this formula, so none was compared."], "structure": {"cell": {"a": 16.319, "b": 3.194, "c": 7.16, "beta": 105.22}, "sites": [["Ta", "2a", 0, 0, 0], ["Nb", "4i", 0.2728, 0, 0.3607], ["W", "4i", 0.0891, 0, 0.4518], ["W", "4i", 0.1807, 0, 0.9104], ["W", "4i", 0.3638, 0, 0.8196], ["W", "4i", 0.4544, 0, 0.2766]], "relaxed_in": "r²SCAN", "before_relaxation": {"source": "a calculated one from the Alexandria database", "space_group": "C2/m", "cell": {"a": 16.38, "b": 3.213, "c": 7.198, "beta": 105.17}, "sites": [["Ta", "2a", 0, 0, 0], ["Nb", "4i", 0.2729, 0, 0.3607], ["W", "4i", 0.0893, 0, 0.4518], ["W", "4i", 0.1807, 0, 0.9105], ["W", "4i", 0.3639, 0, 0.8195], ["W", "4i", 0.4543, 0, 0.2764]]}}, "values": {"formation_energy_eV_per_atom": -0.064, "energy_above_hull_meV_per_atom": 13, "cohesive_energy_eV_per_atom": 7.75, "band_gap_eV": 0.0, "states_at_fermi_level_per_eV_per_atom": 0.37, "unenhanced_sommerfeld_coefficient_mJ_per_K2_per_mol_of_atoms": 0.87, "density_g_per_cm3": 16.95, "volume_Å3_per_atom": 16.37, "magnetic_order": "none", "formation_energy_with_spin_orbit_eV_per_atom": -0.057, "band_gap_with_spin_orbit_eV": 0.0, "states_at_fermi_level_with_spin_orbit_per_eV_per_atom": 0.38, "dimensions_of_bonding": 3, "is_polar": false, "nearest_neighbours_Å": {"W–W": 2.74, "Nb–W": 2.77, "Ta–W": 2.77}, "neighbours": {"Ta": "12 W (4 at 2.77, 4 at 2.79 and 4 at 3.18 Å) and 2 Ta at 3.19 Å", "Nb": "10 W (6 at 2.77 to 2.80 and 4 at 3.17 to 3.23 Å) and 4 Nb (2 at 2.80 and 2 at 3.19 Å)", "W1": "10 W (6 at 2.74 to 2.78 and 4 at 3.16 to 3.23 Å), 3 Nb (2 at 2.80 and 1 at 3.23 Å) and 1 Ta at 3.18 Å", "W2": "10 W (6 at 2.75 to 2.79 and 4 at 3.19 to 3.23 Å), 3 Nb (2 at 2.77 and 1 at 3.18 Å) and 1 Ta at 3.18 Å", "W3": "9 W (4 at 2.75 to 2.78 and 5 at 3.19 to 3.22 Å), 2 Ta at 2.77 Å and 3 Nb (2 at 2.77 and 1 at 3.23 Å)", "W4": "11 W (6 at 2.74 to 2.77 and 5 at 3.15 to 3.22 Å), 2 Ta at 2.79 Å and 1 Nb at 3.17 Å"}, "lowest_mixture_of_other_formulas": [{"formula": "NbW3", "space_group": "Fm-3m", "share_of_atoms": 0.727, "formation_energy_eV_per_atom": -0.062, "structure_is_by_analogy": true}, {"formula": "TaW2", "space_group": "I4/mmm", "share_of_atoms": 0.273, "formation_energy_eV_per_atom": -0.119, "structure_is_from": "OQMD"}], "energy_above_that_mixture_meV_per_atom": 13}, "notes_on_the_results": {"notes": ["The relaxed crystal is itself among the listed phases, one from Alexandria.", "No lower state came from starting with parallel or opposed spins."]}, "run_times": {"relaxation_and_ground_state": ["The learned potential PET-MAD, first guess at the structure, which DFT may not use (11 atoms): 11 s on 4 vCPUs (Intel Xeon).", "r²SCAN single point, 11 runs: from 11 s (11 atoms, 192 k-points, light settings) to 2.1 min (22 atoms, 96 k-points, spin-polarised, light settings) on 4 vCPUs, summing to 8.8 min.", "r²SCAN relaxation, 2 runs (11 atoms): 4 s (240 k-points, 6 steps) and 4 s (560 k-points, 4 steps) on one H100 GPU.", "r²SCAN single point with band energies (11 atoms, 288 k-points, bands at 386 k-points): 1.7 min on 4 vCPUs (Intel Xeon Platinum 8124M).", "r²SCAN single point with density of states (11 atoms, 108 k-points, 864-point k-mesh for the density of states): 16 s on 4 vCPUs (AMD EPYC 9R45).", "r²SCAN+SOC single point with density of states (11 atoms, 108 k-points, 864-point k-mesh for the density of states): 33 s on 16 vCPUs (Intel Xeon 6975P-C).", "Together these used 53 vCPU-minutes and 8 s of an H100."]}}